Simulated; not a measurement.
{"formula": "RbGeVSe3", "space_group": "P2_1/m", "property": "electric field gradients and quadrupole couplings", "method": {"name": "r²SCAN+rVV10", "program": "dft", "known_error": "In our tests on 74 crystals, none a known magnet or with a U, 83 quadrupole couplings lay typically 10% from the measured ones, but small ones can be far off, and in four salts with nearly degenerate d orbitals Fe's Mössbauer splittings were mostly 1.6 to 3 times too large."}, "notes": ["The gradients are for atoms at rest. Vzz is the tensor's principal value of largest size. A coupling is the size of eQVzz/h, for the isotope's tabulated quadrupole moment Q (Stone, IAEA, INDC(NDS)-0833, 2021). A site's number counts its element's sites in the structure's order.", "The gradients are those of the magnetic state, whose order, uneven filling of the orbitals or slight distortion can give a site a gradient or an asymmetry that the structure's symmetry forbids. Where it makes a site's atoms differ, the largest is given. An NQR line leaves out the hyperfine field of that order, which would split it.", "The remaining notes are on the crystal's structure and ground state.", "r²SCAN+rVV10 can choose the wrong magnetic order, or give one to a crystal that really has none."], "caution": "Some of these results are doubtful; see the notes after them.", "values": {"sites": {"Rb": {"Vzz_1e21_V_per_m2": -5.02, "asymmetry": 0.65, "isotope": "87Rb", "quadrupole_coupling_size_MHz": 16.2, "highest_NQR_line_MHz": 8.66}, "Ge": {"Vzz_1e21_V_per_m2": -9.32, "asymmetry": 0.17, "isotope": "73Ge", "quadrupole_coupling_size_MHz": 44.2, "highest_NQR_line_MHz": 7.34}, "V": {"Vzz_1e21_V_per_m2": 3.34, "asymmetry": 0.31, "Vzz_axis": "towards a neighbouring Se", "isotope": "51V", "quadrupole_coupling_size_MHz": 4.2, "highest_NQR_line_MHz": 0.892}, "Se1": {"Vzz_1e21_V_per_m2": -5.06, "asymmetry": 0.08}, "Se2": {"Vzz_1e21_V_per_m2": 19.1, "asymmetry": 0.11}, "Se3": {"Vzz_1e21_V_per_m2": 11.0, "asymmetry": 0.95}}}, "structure": {"cell": {"a": 8.551, "b": 3.8, "c": 10.493, "beta": 113.11}, "sites": [["Rb", "2e", 0.058, 0.25, 0.2695], ["Ge", "2e", 0.428, 0.25, 0.558], ["V", "2e", 0.5248, 0.25, 0.1324], ["Se", "2e", 0.2947, 0.25, 0.9031], ["Se", "2e", 0.6371, 0.25, 0.7933], ["Se", "2e", 0.749, 0.25, 0.4016]], "relaxed_in": "r²SCAN+rVV10", "starting_structure": "a calculated one from the Open Quantum Materials Database"}, "ground_state": {"method": "r²SCAN+rVV10", "program": "dft", "energy_above_hull_meV_per_atom": 31, "magnetic_order": "ferromagnetic", "kind_of_order_is_decided_in_this_method": false}, "notes_on_the_results": {"notes": ["By Löwdin's projections, V's d orbitals hold 3.70 electrons, and dxy + dx²−y² − (dxz + dyz)/2 − dz² is +0.21, with z along the axis of Vzz. These counts move charge from anions to cations, so they compare only between sites with like neighbours, and to about 0.03 electron. A positive imbalance makes Vzz more positive, but uneven p orbitals, which aren't counted, often outweigh it.", "Where the asymmetry is near 1, Vzz's sign and axis say little.", "The remaining notes are on the crystal's structure and ground state.", "The magnetic order is undecided, since the lowest states are too close to rank with confidence.", "Calculated moments can open a gap as narrow as this crystal's in one that is really a metal, as r²SCAN's do in TaSe₂, though a real gap may also be wider."]}, "run_times": {"this_property": ["r²SCAN+rVV10 single point with electric field gradients (12 atoms, 120 k-points, spin-polarised): 38 s on 16 vCPUs (Intel Xeon).", "r²SCAN+rVV10 single point (12 atoms, 120 k-points, spin-polarised): 37 s on 16 vCPUs (Intel Xeon).", "Together these used 20 vCPU-minutes."]}}